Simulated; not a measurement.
{"formula": "AgTeS2", "space_group": "Pmn2_1", "property": "relaxed structure and formation energy", "method": {"name": "r²SCAN+rVV10", "program": "dft"}, "notes": ["A learned potential took the relaxation's first steps, and DFT finished it. No distortion of lower symmetry was looked for, except any that an order of spins or orbitals brings, so the crystal may be unstable against one.", "The values with spin–orbit coupling rest on a further run, with no atom moved. All the others leave it out.", "The hull is built from a list of measured and predicted phases of these elements, in the same method. Most of those were relaxed by a learned potential and then loosely by DFT, which in a few left the potential's cell as it was.", "In our tests the cohesive energies of 22 transition metals missed by 0.4 eV per atom on average, and a compound carries its elements' errors in proportion.", "The states at the Fermi level are averaged over about 0.1 eV.", "A label such as S1 counts that element's sites, in the structure's order.", "The formation energy is relative to fcc Ag, trigonal Te and orthorhombic S₈.", "Our list of phases has no other structure of this formula, so none was compared."], "values": {"formation_energy_eV_per_atom": -0.015, "energy_above_hull_meV_per_atom": 54, "cohesive_energy_eV_per_atom": 2.97, "band_gap_eV": 0.0, "states_at_fermi_level_per_eV_per_atom": 0.17, "unenhanced_sommerfeld_coefficient_mJ_per_K2_per_mol_of_atoms": 0.41, "density_g_per_cm3": 5.19, "volume_Å3_per_atom": 23.98, "magnetic_order": "none", "formation_energy_with_spin_orbit_eV_per_atom": -0.01, "band_gap_with_spin_orbit_eV": 0.0, "states_at_fermi_level_with_spin_orbit_per_eV_per_atom": 0.18, "dimensions_of_bonding": 3, "is_polar": true, "nearest_neighbours_Å": {"Te–S": 2.32, "Ag–S": 2.46}, "neighbours": {"Ag": "4 S (1 at 2.46, 2 at 2.60 and 1 at 2.69 Å) [AgS₄, with angles of 87, 100, 103 and 130°]", "Te": "2 S at 2.32 and 2.38 Å (99° apart)", "S1": "1 Te at 2.32 Å and 1 Ag at 2.46 Å (Te–S–Ag 113°)", "S2": "1 Te at 2.38 Å and 3 Ag (2 at 2.60 and 1 at 2.69 Å)"}, "shortest_distances_of_other_pairs_Å": {"Ag–Ag": 3.59}, "lowest_mixture_of_other_formulas": [{"formula": "AgS2", "space_group": "Pa-3", "share_of_atoms": 0.75, "formation_energy_eV_per_atom": -0.093, "structure_is_by_analogy": true}, {"formula": "Te", "share_of_atoms": 0.25}], "energy_above_that_mixture_meV_per_atom": 54}, "structure": {"cell": {"a": 3.591, "b": 7.467, "c": 7.155}, "sites": [["Ag", "2a", 0, 0.1851, 0], ["Te", "2a", 0, 0.7181, 0.0202], ["S", "2a", 0, 0.4564, 0.1948], ["S", "2a", 0, 0.9309, 0.2674]], "relaxed_in": "r²SCAN+rVV10", "before_relaxation": {"source": "a calculated one from the Alexandria database", "space_group": "Pmn2_1", "cell": {"a": 3.731, "b": 7.555, "c": 7.215}, "sites": [["Ag", "2a", 0, 0.1708, 0], ["Te", "2a", 0, 0.7067, 0.0194], ["S", "2a", 0, 0.4449, 0.1948], ["S", "2a", 0, 0.9218, 0.2656]]}}, "notes_on_the_results": {"notes": ["Through its 4 S, Ag shares corners with 6 Ag (Ag–S–Ag 87 to 134°). That count leaves out Te.", "No lower state came from starting with parallel spins."], "on_the_method": {"known_error": "On compounds with a large volume per atom in our tests, it missed measured formation enthalpies by 0.06 eV per atom and volumes by 1.7% on average. Its competing phases and elements may have used any of our builds. Put on one zero, their energies agreed within 0.13 meV per atom in nine of ten, but about one magnetic run in fifty ended in another state."}}, "run_times": {"relaxation_and_ground_state": ["The learned potential PET-MAD, first guess at the structure, which DFT may not use (8 atoms): 17 s on 4 vCPUs (AMD EPYC).", "r²SCAN+rVV10 single point, 5 runs (8 atoms): from 12 s (200 k-points, light settings) to 27 s (450 k-points) on 4 vCPUs (AMD EPYC), summing to 1.8 min.", "r²SCAN+rVV10 relaxation (8 atoms, 192 k-points, 8 steps): 15 s on 16 vCPUs (AMD EPYC).", "r²SCAN+rVV10 single point with band energies (8 atoms, 224 k-points, bands at 226 k-points): 12 s on 16 vCPUs (AMD EPYC).", "r²SCAN+rVV10 single point with density of states (8 atoms, 108 k-points, 864-point k-mesh for the density of states): 9 s on 16 vCPUs (AMD EPYC).", "r²SCAN+rVV10+SOC single point with density of states (8 atoms, 108 k-points, 864-point k-mesh for the density of states): 28 s on 16 vCPUs (AMD EPYC).", "Together these used 25 vCPU-minutes."]}}